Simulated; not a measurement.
{"formula": "YFeF5", "space_group": "C2/c", "property": "Raman spectrum", "method": {"name": "harmonic modes at Γ, from force constants by displacements in r²SCAN+U, and Raman tensors by perturbation theory in PBEsol, with Placzek's formula for a powder's areas at 532 nm and 300 K, off resonance", "program": "The DFT code, with our own scripts for the modes, their symmetries and their areas", "known_error": "In our tests on 11 magnets with a gap, ten of them with a U, half of 62 measured Raman lines were met within 1.2%, and nine in ten within 3.8%."}, "notes": ["Strongest means of largest area. Widths aren't calculated, and a narrow line may stand taller.", "At third order the DFT code takes a magnet only in a GGA without a U, whose gap is usually far too narrow, and the response may then be several times too large.", "Only a few kinds of bond are examined in naming a mode's motion, so it may also stretch others.", "Scattering by magnons is left out.", "The remaining notes are on the crystal's structure and ground state.", "In our tests on five chlorides and bromides, the gap in r²SCAN with a U was up to 1.5 eV too narrow. We have tested no fluoride, whose gap may be several eV too narrow.", "r²SCAN+U can choose the wrong magnetic order, or give one to a crystal that really has none."], "caution": "Some of these results are doubtful; see the notes after them.", "structure": {"cell": {"a": 9.003, "b": 6.804, "c": 7.532, "beta": 114.16}, "sites": [["Y", "4e", 0, 0.4492, 0.25], ["Fe", "4a", 0, 0, 0], ["F", "4e", 0, 0.1238, 0.25], ["F", "8f", 0.0094, 0.3179, 0.9645], ["F", "8f", 0.2394, 0.0263, 0.6256]], "relaxed_in": "r²SCAN+U (U = 2.5 eV on Fe)", "starting_structure": "a calculated one from the Alexandria database"}, "values": {"lines_allowed_by_symmetry": 18, "strongest_line_cm-1": null, "strongest_line_percent_of_area": null, "strongest_line_efficiency_1e-9_per_cm_per_sr": null, "total_efficiency_1e-9_per_cm_per_sr": null, "lines": [{"frequency_cm-1": 39, "symmetry": "Bg", "area_percent_of_strongest": null, "kinetic_energy_and_motion": "F 99%"}, {"frequency_cm-1": 53, "symmetry": "Bg", "area_percent_of_strongest": null, "kinetic_energy_and_motion": "F 99%"}, {"frequency_cm-1": 82, "symmetry": "Ag", "area_percent_of_strongest": null, "kinetic_energy_and_motion": "F 99%"}, {"frequency_cm-1": 131, "symmetry": "Ag", "area_percent_of_strongest": null, "kinetic_energy_and_motion": "F 92%"}, {"frequency_cm-1": 153, "symmetry": "Ag", "area_percent_of_strongest": null, "kinetic_energy_and_motion": "Y 55%, F 45%"}, {"frequency_cm-1": 167, "symmetry": "Bg", "area_percent_of_strongest": null, "kinetic_energy_and_motion": "F 81%, Y 19%"}, {"frequency_cm-1": 179, "symmetry": "Ag", "area_percent_of_strongest": null, "kinetic_energy_and_motion": "F 75%, Y 25%"}, {"frequency_cm-1": 188, "symmetry": "Bg", "area_percent_of_strongest": null, "kinetic_energy_and_motion": "Y 77%, F 23%"}, {"frequency_cm-1": 225, "symmetry": "Bg", "area_percent_of_strongest": null, "kinetic_energy_and_motion": "F 97%"}, {"frequency_cm-1": 244, "symmetry": "Bg", "area_percent_of_strongest": null, "kinetic_energy_and_motion": "Y 77%, F 23%"}, {"frequency_cm-1": 268, "symmetry": "Bg", "area_percent_of_strongest": null, "kinetic_energy_and_motion": "F 91%"}, {"frequency_cm-1": 275, "symmetry": "Ag", "area_percent_of_strongest": null, "kinetic_energy_and_motion": "F 100%"}, {"frequency_cm-1": 363, "symmetry": "Bg", "area_percent_of_strongest": null, "kinetic_energy_and_motion": "F 99%; stretches Fe–F"}, {"frequency_cm-1": 364, "symmetry": "Ag", "area_percent_of_strongest": null, "kinetic_energy_and_motion": "F 92%"}, {"frequency_cm-1": 399, "symmetry": "Ag", "area_percent_of_strongest": null, "kinetic_energy_and_motion": "F 96%; stretches Fe–F"}, {"frequency_cm-1": 418, "symmetry": "Bg", "area_percent_of_strongest": null, "kinetic_energy_and_motion": "F 93%; stretches Fe–F"}, {"frequency_cm-1": 540, "symmetry": "Bg", "area_percent_of_strongest": null, "kinetic_energy_and_motion": "F 94%; stretches Fe–F"}, {"frequency_cm-1": 542, "symmetry": "Ag", "area_percent_of_strongest": null, "kinetic_energy_and_motion": "F 100%; stretches Fe–F"}], "optical_modes_by_where_symmetry_allows_them": {"Raman": "8Ag + 10Bg", "infrared": "10Au + 11Bu"}, "mean_electronic_permittivity_in_PBEsol": null}, "ground_state": {"method": "r²SCAN+U", "program": "dft", "energy_above_hull_meV_per_atom": 62, "magnetic_order": "antiferromagnetic"}, "notes_on_the_results": {"notes": ["Those differ slightly, which adds to the error of any difference between the runs, and can by itself fail a check.", "The program's own bound on the numerical error of the Raman tensors, in PBEsol, stayed over a quarter of their largest entry on the meshes that were tried. That happens where the bands are light and the gap is narrow, and here the gap on the k-mesh is about 0.3 eV. So the lines' areas, the permittivity and any longitudinal frequency are unsettled, and nothing that rests on them counts as a value.", "Its lines under 50 cm⁻¹ aren't counted among the strongest, in the shares or in the efficiencies. They lie close to the laser's own line, and their areas go nearly as the inverse square of an unsure frequency. As calculated, and in percent of the strongest line above 50 cm⁻¹, the area is 33 at 39 cm⁻¹.", "By the unsettled areas, the line of largest area above 50 cm⁻¹, at 275 cm⁻¹ and of symmetry Ag, has an efficiency of 13.8 × 10⁻⁹ per cm and steradian, and 25% of the area of all the lines above 50 cm⁻¹. Together, they have 55.7 × 10⁻⁹ per cm and steradian.", "The line at 542 cm⁻¹ is 79% as strong as the strongest, so the calculation's error could make them change places.", "In the vibration at 275 cm⁻¹, with the largest move of an atom taken as 0.1 Å, the first-order changes of length include −0.01 to +0.02 Å for Fe–F (1.98 to 2.19 Å long, and changing most at 2.06) and −0.05 to +0.10 Å for Y–F (2.15 to 2.36 Å long, and changing most at 2.36).", "For the three strongest lines above 50 cm⁻¹ by the unsettled areas, the sites with at least 15% of the kinetic energy are: F2 (90%) in the Ag line at 275 cm⁻¹; F3 (80%) in the Ag line at 542 cm⁻¹; F2 (76%) in the Ag line at 399 cm⁻¹. An element's sites are numbered in the structure's order.", "The Raman tensors hadn't settled with the k-points and the real-space grids. The DFT code bounds their error by 80% of the largest entry, and a strength goes as their square.", "With a least direct gap of only 0.35 eV in PBEsol, the Raman strengths are rough, and in our test a gap of 1.2 eV gave ZnO the wrong strongest line. They grow fast as a gap narrows, so any error in the gap shows in them, and a laser of 2.33 eV that is near the real gap, or above it, gives other strengths, by resonance.", "In its harmonic spectrum, by frozen waves, a mode at Γ or on the zone's boundary is too soft, beside the calculation's noise, to be sure of its frequency or that it's real."]}, "run_times": {"this_property": ["r²SCAN+U finite-difference Γ-point phonons with their ground state (14 atoms, 48 k-points, spin-polarised): 9.9 min on 16 vCPUs (Intel Xeon).", "PBEsol single point (14 atoms, 48 k-points, spin-polarised): 9 s on 4 vCPUs (AMD EPYC).", "PBEsol DFPT Raman tensors and χ⁽²⁾ with their ground state, 2 runs (14 atoms, spin-polarised): 9.2 min (48 k-points, 4×4×4 k-mesh for the field's response in a reduced basis) and 21 min (144 k-points, 144-point k-mesh for the field's response in a reduced basis) on 16 vCPUs (AMD EPYC).", "PBEsol single point (14 atoms, 48 k-points, spin-polarised): 19 s on 4 vCPUs (AMD EPYC).", "PBEsol single point (14 atoms, 192 k-points, spin-polarised): 13 s on 16 vCPUs (AMD EPYC).", "PBEsol single point with band energies, 2 runs (14 atoms, 192 k-points, spin-polarised): 23 s (bands at 93 k-points) and 27 s (bands at 334 k-points) on 16 vCPUs (AMD EPYC).", "Together these used 11 vCPU-hours."]}}